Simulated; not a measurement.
{"formula": "IrBr3", "space_group": "C2/m", "property": "Bader charges", "method": {"name": "r²SCAN+rVV10, with Bader's analysis of the density", "program": "our DFT code", "known_error": "In our tests on over 100 crystals, our DFT code's and VASP's mean charges of an element differed by 0.01 e in the median, and by about 0.3 e at most, in perchlorates, where our DFT code's match a calculation with all the electrons."}, "notes": ["A Bader charge is not an oxidation state: in a salt it's usually smaller, and in an alloy it also counts how the atoms share the space.", "Our own script averages the atoms' charges, and gives any maximum of the density on a bond between two like atoms of a non-metal or metalloid to those atoms.", "The values leave out spin–orbit coupling.", "The remaining notes are on the crystal's structure and ground state.", "In our tests on compounds of Rh, Ir, Pd, Pt or Au with oxygen or a halogen, the gap in r²SCAN+rVV10 was typically 30 to 50% narrower than HSE06's, which may itself be too wide."], "values": {"mean_charges_e": {"Ir": 0.68, "Br": -0.23}, "mean_basin_volumes_Å3": {"Ir": 16.3, "Br": 29.5}}, "structure": {"cell": {"a": 6.35, "b": 11.003, "c": 6.318, "beta": 108.43}, "sites": [["Ir", "4g", 0, 0.1666, 0], ["Br", "4i", 0.2229, 0, 0.2334], ["Br", "8j", 0.2473, 0.3252, 0.2315]], "relaxed_in": "r²SCAN+rVV10", "starting_structure": "a calculated one from the Materials Project"}, "ground_state": {"method": "r²SCAN+rVV10", "program": "our DFT code", "energy_above_hull_meV_per_atom": 0, "magnetic_order": "none"}, "run_times": {"this_property": ["Our DFT code, r²SCAN+rVV10 single point with Bader charges (8 atoms, 192 k-points): 20 s on 4 vCPUs (AMD EPYC)."]}}